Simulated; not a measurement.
{"material": "Cr(110) on N-ended Ti₃AlN(001) (antiperovskite structure)", "family": "metal films on conducting carbides and nitrides", "design": {"metal": "Cr(110)", "substrate": "Ti3AlN(001):N"}, "interface": "Cr(110) on N-ended Ti₃AlN(001) (antiperovskite structure)", "metal_structure": "bcc", "model": "A clean film on a clean face, at 0 K. It is strained to a common cell with at least six of its atoms to a layer, and never to a smaller one or a multiple of that, even where the two lattices match, so it usually meets the face at many different sites. The work of adhesion is the work to part them, or twice the metal's surface energy if that is less. The contact angle follows from it by the Young–Dupré equation.", "method": "r²SCAN+rVV10 with PAW at 450 eV, in our DFT code. The learned potential PET-MAD searched for the face's reconstruction and the film's placing, and DFT relaxed the lowest that it found, with the ceramic's lower half held and the film's outer layers rigid. There is no dipole correction. Each material's crystal and surface energy, and an insulator's band edges, were calculated once beforehand, and aren't among this design's timed runs.", "check_against_measurements": {"summary": "The work of adhesion was compared with published wetting, mostly read at second hand (Samsonov 1980, Xiao 1996, Nicholas 1998, Frage 2002, and others). Nearly all is of liquid drops, whose works were divided by 0.78, the median ratio of the liquids' measured tensions to the calculated surface energies. Only six pairs on these crystals were scored, too few for a verdict. Changes between Ag, Cu, Co and Ni on TiN were 0.89 J/m² off, against 1.68 for predicting none. The one change of substrate was 2.7 J/m² off, against a single doubtful angle for Co on ZrN, so the least change is supported only for a change of metal. On TiN and TiC, Ag, Cu, Co and Sn came out 0.5 to 1.2 J/m² too high. Pairs that reacted in the laboratory or were disputed were left out, though some are allowed here, such as Co on TiC. The angle was not scored, and the height is unchecked. Those six are all on the rock salt structure. Two that were found later, Cu on Mo₂C and Ag on Ti₂SnC, were missed by 0.1 and 0.2 J/m². The second was calculated to wet fully, so its value is just twice silver's surface energy. The other structures are unchecked, as are films of Sb, Bi and compounds.", "properties": {"work of adhesion": {"bar": "missed, with an error in a change of 1.30 J/m² where at most 0.45 was allowed, on 4 independent changes where 8 were needed", "least_change_taken_as_resolved": "1.5 J/m²"}}}, "warnings": ["This face's ending names its highest atoms, or an ionic crystal's highest cation, which needn't make up its whole outer plane.", "This method makes chromium far too magnetic, with 2.4 to 2.8 μB inside test films and a lattice constant of 2.945 Å in our DFT code, and 2.7 μB and 2.950 Å for the crystal in VASP, against a measured 0.62 μB and 2.884 Å (as quoted by Harris-Lee et al. 2021, arXiv:2103.02532). Held nonmagnetic, in cells of other strains, its surface energy was a quarter higher, and its work to part about 0.1 J/m² higher on three oxides and 1.0 higher on one nitride. So its values needn't be real chromium's.", "The pair was screened for reactions by a potential with no spin, which can miss this metal's."], "work_of_adhesion_J_per_m2": 3.1, "work_to_part_J_per_m2": 3.1, "work_to_part_before_sides_relax_J_per_m2": 3.75, "work_to_part_by_PET_MAD_J_per_m2": 3.97, "contact_angle_degrees": 91, "metal_surface_energy_J_per_m2": 3.13, "ceramic_surface_energy_mean_of_both_faces_J_per_m2": 2.02, "first_layer_above_highest_ceramic_atom_angstrom": 2.02, "first_layer_to_nearest_ceramic_atom": {"Cr–Ti": {"least_angstrom": 2.5, "mean_angstrom": 2.63}, "Cr–Al": {"least_angstrom": 4.44, "mean_angstrom": 4.69}, "Cr–N": {"least_angstrom": 2.13, "mean_angstrom": 2.73}}, "in_the_top_angstrom_of_a_cell_of_the_bare_face": "1 N and 2 Ti", "area_angstrom2": 50.5, "film_principal_strains": [0.0453, -0.0145], "angle_as_laid_between_film_shortest_in_plane_bond_and_face_shortest_repeat_degrees": 11.3, "k_mesh": [5, 3, 1], "crystals": ["Ti₃AlN is indexed in Pm-3m, with a = 4.105 Å, as DFT relaxed it. It started from the Materials Project's entry mp-10675, which PET-MAD relaxed first."], "structure_relaxed_by_PET_MAD": {"cell_angstrom": [[4.105, 4.105, 0.0], [-8.209, 4.105, 0.0], [0.0, 0.0, 25.238]], "elements": ["Ti", "Ti", "Ti", "Al", "Al", "Al", "Ti", "Ti", "Ti", "Ti", "Ti", "Ti", "N", "N", "N", "Ti", "Ti", "Ti", "Al", "Al", "Al", "Ti", "Ti", "Ti", "Ti", "Ti", "Ti", "N", "N", "N", "Cr", "Cr", "Cr", "Cr", "Cr", "Cr", "Cr", "Cr", "Cr", "Cr", "Cr", "Cr", "Cr", "Cr", "Cr", "Cr", "Cr", "Cr", "Cr", "Cr", "Cr", "Cr", "Cr", "Cr", "Cr", "Cr", "Cr", "Cr", "Cr", "Cr", "Cr", "Cr"], "positions_angstrom": [[-2.052, 6.157, 5.5], [2.052, 2.053, 5.5], [-2.052, 2.053, 5.5], [-4.104, 4.105, 5.521], [0.0, 0.001, 5.521], [0.0, 4.105, 5.521], [-2.052, 4.105, 7.528], [-6.157, 4.105, 7.528], [2.052, 4.105, 7.528], [-4.105, 6.157, 7.528], [-0.0, 2.052, 7.528], [-4.105, 2.052, 7.528], [-2.052, 6.157, 7.528], [2.052, 2.052, 7.528], [-2.052, 2.052, 7.528], [-2.049, 6.166, 9.642], [2.113, 2.046, 9.578], [-2.107, 2.06, 9.578], [-4.101, 4.106, 9.522], [0.02, 0.003, 9.585], [-0.02, 4.106, 9.591], [-2.475, 4.068, 11.724], [-5.71, 4.16, 11.736], [2.05, 4.111, 11.725], [-4.068, 6.464, 11.845], [0.003, 2.044, 11.581], [-4.135, 1.768, 11.844], [-2.049, 6.166, 11.904], [-6.159, 6.151, 11.619], [-2.042, 2.071, 11.618], [2.521, 6.304, 13.594], [-0.247, 9.401, 13.993], [4.72, 8.348, 13.872], [-2.307, 7.343, 13.851], [3.492, 3.974, 13.877], [0.255, 7.038, 13.992], [5.672, 6.043, 13.602], [2.308, 9.1, 13.848], [4.392, 4.929, 15.707], [1.312, 7.933, 15.777], [6.435, 6.977, 15.741], [-0.771, 5.892, 15.785], [1.779, 5.352, 15.742], [-1.308, 8.504, 15.774], [3.819, 7.406, 15.706], [0.774, 10.542, 15.786], [2.822, 6.422, 17.655], [-0.256, 9.5, 17.655], [4.875, 8.474, 17.655], [-2.309, 7.448, 17.655], [3.335, 3.856, 17.655], [0.257, 6.935, 17.655], [5.388, 5.909, 17.655], [2.309, 8.987, 17.655], [4.362, 4.882, 19.738], [1.283, 7.961, 19.738], [6.414, 6.935, 19.738], [-0.769, 5.909, 19.738], [1.796, 5.396, 19.738], [-1.282, 8.474, 19.738], [3.848, 7.448, 19.738], [0.77, 10.526, 19.738]]}, "structure_relaxed_by_DFT": {"cell_angstrom": [[4.105, 4.105, 0.0], [-8.209, 4.105, 0.0], [0.0, 0.0, 25.238]], "elements": ["Ti", "Ti", "Ti", "Al", "Al", "Al", "Ti", "Ti", "Ti", "Ti", "Ti", "Ti", "N", "N", "N", "Ti", "Ti", "Ti", "Al", "Al", "Al", "Ti", "Ti", "Ti", "Ti", "Ti", "Ti", "N", "N", "N", "Cr", "Cr", "Cr", "Cr", "Cr", "Cr", "Cr", "Cr", "Cr", "Cr", "Cr", "Cr", "Cr", "Cr", "Cr", "Cr", "Cr", "Cr", "Cr", "Cr", "Cr", "Cr", "Cr", "Cr", "Cr", "Cr", "Cr", "Cr", "Cr", "Cr", "Cr", "Cr"], "positions_angstrom": [[-2.052, 6.157, 5.5], [2.052, 2.053, 5.5], [-2.052, 2.053, 5.5], [-4.104, 4.105, 5.521], [0.0, 0.001, 5.521], [0.0, 4.105, 5.521], [-2.052, 4.105, 7.528], [-6.157, 4.105, 7.528], [2.052, 4.105, 7.528], [-4.105, 6.157, 7.528], [0.0, 2.052, 7.528], [-4.105, 2.052, 7.528], [-2.052, 6.157, 7.528], [2.052, 2.052, 7.528], [-2.052, 2.052, 7.528], [-2.055, 6.159, 9.62], [2.151, 2.002, 9.566], [-2.152, 2.1, 9.564], [-4.103, 4.106, 9.515], [0.014, 0.011, 9.551], [-0.015, 4.089, 9.556], [-2.489, 4.056, 11.728], [-5.707, 4.164, 11.733], [2.047, 4.102, 11.53], [-4.036, 6.524, 11.753], [0.01, 2.027, 11.442], [-4.166, 1.708, 11.749], [-2.049, 6.165, 11.895], [-6.144, 6.125, 11.664], [-2.055, 2.088, 11.657], [2.658, 6.356, 13.693], [-0.222, 9.433, 14.053], [4.768, 8.46, 13.932], [-2.305, 7.374, 13.964], [3.438, 3.88, 13.937], [0.219, 7.012, 14.055], [5.551, 5.979, 13.722], [2.302, 9.072, 13.963], [4.37, 4.909, 15.956], [1.299, 7.951, 16.033], [6.41, 6.942, 15.982], [-0.777, 5.904, 16.045], [1.798, 5.398, 15.98], [-1.3, 8.493, 16.035], [3.837, 7.431, 15.955], [0.776, 10.54, 16.046], [2.821, 6.426, 18.078], [-0.257, 9.505, 18.078], [4.874, 8.478, 18.078], [-2.31, 7.452, 18.078], [3.334, 3.861, 18.078], [0.256, 6.939, 18.078], [5.386, 5.913, 18.078], [2.308, 8.992, 18.078], [4.36, 4.887, 20.161], [1.282, 7.965, 20.161], [6.413, 6.939, 20.161], [-0.77, 5.913, 20.161], [1.795, 5.4, 20.161], [-1.284, 8.478, 20.161], [3.847, 7.452, 20.161], [0.769, 10.531, 20.161]]}, "run_times": ["search of a film's placings with PET-MAD (62 atoms): 52 s on 16 vCPUs (AMD EPYC).", "r²SCAN+rVV10 relaxation of a slab in our DFT code, 7 runs (30 to 62 atoms): 41 to 2,590 s each on 16 vCPUs (AMD EPYC, Intel Xeon)."]}